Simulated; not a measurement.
{"formula": "BiNpCl6", "space_group": "R-3", "property": "magnetic ground state among collinear orders", "method": {"name": "r²SCAN+rVV10", "program": "dft", "known_error": "On compounds of Ce, Yb and the actinides in our tests, it told rightly whether a magnet has a net moment or is an antiferromagnet in 29 of 41, and gave moments to 30 of 43 that have no magnetic order."}, "notes": ["The moments are spins alone, and a site's is that within a sphere whose radius is about 0.4 of its atom's shortest bond.", "The values with spin–orbit coupling rest on a further run, with no atom moved and the spins started along c. All the others leave it out. A small change in an actinide's spin doesn't show that the coupling matters little.", "A partly filled 5f shell has several states in r²SCAN, and a calculation can end in one that is up to 0.1 eV per atom above the lowest, with another gap and another ranking of the magnetic orders.", "The moments on neptunium are the spins alone, without the orbital moment, which opposes the spin and is usually as large or larger. The real moments on neptunium, and their order, may be quite different, or they may vanish.", "r²SCAN puts the filled 5f levels of neptunium too high and the empty ones too low, so the real gap may be much wider than r²SCAN's, as it was by 1.5 to 2 eV in our tests of three dioxides.", "With spin–orbit coupling a gap in r²SCAN+rVV10 is usually too narrow, so it needn't be nearer the real one than the gap without."], "caution": "Some of these results are doubtful; see the notes after them.", "values": {"magnetic_order": "ferromagnetic", "kind_of_order_is_decided_in_this_method": false, "net_moment_μB_per_formula_unit": 4.0, "magnetisation_T": 0.2, "site_moments_μB": {"Np": 3.67}, "with_spin_orbit": {"sizes_of_spin_moments_μB": {"Np": 3.51}, "net_spin_moment_μB_per_formula_unit": 3.85}, "without_it_on_the_same_k_points": {"sizes_of_spin_moments_μB": {"Np": 3.67}, "net_spin_moment_μB_per_formula_unit": 4.0}, "list_of_orders": [{"order": "spins opposed in 2/3 of the Np–Np pairs at 6.54 Å and 1/3 at 7.37 Å", "energy_meV_per_magnetic_atom": -0.1}, {"order": "spins opposed in none of the Np–Np pairs at 6.54 Å and all at 7.37 Å", "energy_meV_per_magnetic_atom": -0.1}, {"order": "spins opposed in 2/3 of the Np–Np pairs at 6.54 Å and 2/3 at 7.37 Å", "energy_meV_per_magnetic_atom": 0.0}, {"order": "parallel spins", "energy_meV_per_magnetic_atom": 0}]}, "structure": {"cell": {"a": 6.54, "c": 19.001}, "sites": [["Bi", "3a", 0, 0, 0], ["Np", "3b", 0, 0, 0.5], ["Cl", "18f", 0.0005, 0.3206, 0.2513]], "relaxed_in": "r²SCAN+rVV10", "starting_structure": "a calculated one from the Alexandria database"}, "ground_state": {"method": "r²SCAN+rVV10", "program": "dft", "energy_above_hull_meV_per_atom": 76}, "notes_on_the_results": {"notes": ["By their coarse meshes of k-points, the list's energies can be several meV off.", "The lowest orders that were compared lie within 1 meV per magnetic atom of each other, so in this method the crystal would order only below about 10 K, if at all, unless other pairs of spins couple more strongly.", "The magnetic order is undecided, since the lowest states are too close to rank with confidence. One of them has opposed spins and no net moment, and the values are for another.", "This is the lowest state found from four collinear starts. The list's distances and energies, per Np, are from rougher runs with fewer k-points, on the structure relaxed from parallel spins. With the full k-points, and relaxed only where that promised a gain, the best other state lies 0.1 meV per Np higher. The gap depends on the order: in r²SCAN+rVV10 and on the same k-points, another state, with opposed spins and no net moment, has a gap that is 0.10 eV wider."]}}